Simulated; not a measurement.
{"formula": "RbSm2CuS4", "space_group": "Cmcm", "property": "relaxed structure and formation energy", "method": {"name": "r²SCAN", "program": "our DFT code", "known_error": "On compounds of trivalent lanthanides with 4f in the core in our tests, it missed measured volumes by 1.5% and five formation enthalpies by 0.1 eV per atom on average. Its competing phases and elements may have used one too. Put on one zero, their energies agreed within 0.13 meV per atom in nine of ten, but about one magnetic run in fifty ended in another state."}, "notes": ["A learned potential took the relaxation's first steps, and DFT finished it. No distortion of lower symmetry was looked for, except any that an order of spins or orbitals brings, so the crystal may be unstable against one.", "The hull is built from a list of measured and predicted phases of these elements, in the same method. Most of those were relaxed by a learned potential and then loosely by DFT, which in a few left the potential's cell as it was.", "A label such as S1 counts that element's sites, in the structure's order.", "The formation energy is relative to bcc Rb, rhombohedral Sm, fcc Cu and orthorhombic S₈.", "Our list of phases has no other structure of this formula, so none was compared.", "Sm is calculated as trivalent, with its 4f electrons held in the core, so their moment and levels are left out. Its PAW file is pslibrary's, regenerated with an added f projector that was set by agreement with VASP.", "Holding 4f in the core leaves false steps in formation energy from one lanthanide to the next. The energy above the hull mostly cancels these steps. A frozen 4f shell overstates the lanthanides' contraction. In our r²SCAN tests against measured cells, insulators' volumes were typically 2% too large with Pr or Nd and 1 to 2% too small with Dy to Tm, against 0.5% too large with Y, La or Lu. Sm's empty 4f level may really lie below the conduction band, and narrow the gap.", "r²SCAN puts Cu's and Ag's filled d levels too high, so such a compound's gap is typically 0.6 to 1.1 eV too narrow, and can close."], "values": {"formation_energy_eV_per_atom": -1.909, "energy_above_hull_meV_per_atom": 0, "band_gap_eV": 1.12, "gap_is_direct": false, "least_direct_gap_eV": 1.22, "density_g_per_cm3": 4.89, "volume_Å3_per_atom": 24.51, "magnetic_order_without_4f_moments": "none", "dimensions_of_bonding": 3, "is_polar": false, "nearest_neighbours_Å": {"Cu–S": 2.34, "Sm–S": 2.75, "Rb–S": 3.25}, "neighbours": {"Rb": "8 S (2 at 3.25, 4 at 3.35 and 2 at 3.78 Å) and 3 Cu (2 at 3.77 and 1 at 3.78 Å) [1 more S at 4.43 Å]", "Sm": "6 S at 2.75 to 2.89 Å and 2 Cu at 3.34 Å [SmS₆ octahedron, angles 84 to 95°]", "Cu": "4 S (2 at 2.34 and 2 at 2.37 Å) and 4 Sm at 3.34 Å [CuS₄ tetrahedron, angles 107 to 117°]", "S1": "4 Sm at 2.89 Å and 2 Rb at 3.78 Å", "S2": "2 Cu at 2.37 Å (117° apart), 2 Sm at 2.75 Å and 2 Rb at 3.25 Å", "S3": "1 Cu at 2.34 Å, 3 Sm (2 at 2.77 and 1 at 2.82 Å) and 2 Rb at 3.35 Å"}, "lowest_mixture_of_other_formulas": [{"formula": "SmCuS2", "space_group": "P2_1/c", "share_of_atoms": 0.5, "formation_energy_eV_per_atom": -1.621, "structure_is_from": "the Materials Project"}, {"formula": "RbSmS2", "space_group": "R-3m", "share_of_atoms": 0.5, "formation_energy_eV_per_atom": -2.139, "structure_is_from": "the Materials Project"}], "energy_above_that_mixture_meV_per_atom": -29}, "measured": ["Measured at an unlisted temperature: a = 4.039 Å, b = 13.815 Å and c = 13.860 Å (Huang and Ibers, Journal of Solid State Chemistry 158, 299, 2001; COD 1526384). The relaxed volume is 1.4% larger. In the measured cell, the relaxed fractional coordinates put every atom within 0.03 Å of its measured place.", "Measured: volume 24.17 Å³/atom (diffraction)."], "structure": {"cell": {"a": 4.04, "b": 13.947, "c": 13.92}, "sites": [["Rb", "4c", 0, 0.1059, 0.25], ["Sm", "8f", 0, 0.3654, 0.0615], ["Cu", "4c", 0, 0.8346, 0.25], ["S", "4a", 0, 0, 0], ["S", "4c", 0, 0.4236, 0.25], ["S", "8f", 0, 0.2605, 0.6118]], "relaxed_in": "r²SCAN", "before_relaxation": {"source": "a measured one from the Crystallography Open Database", "space_group": "Cmcm", "cell": {"a": 4.039, "b": 13.815, "c": 13.86}, "sites": [["Rb", "4c", 0, 0.1072, 0.25], ["Sm", "8f", 0, 0.3659, 0.0615], ["Cu", "4c", 0, 0.8352, 0.25], ["S", "4a", 0, 0, 0], ["S", "4c", 0, 0.4256, 0.25], ["S", "8f", 0, 0.2611, 0.6103]]}}, "notes_on_the_results": {"notes": ["Through its 6 S, Sm shares edges with 5 Sm and 2 Cu, and corners with 3 Sm (Sm–S–Sm 146 to 180°) and 1 Cu. Through its 4 S, Cu shares edges with 4 Sm, and corners with 2 Sm and 2 Cu (Cu–S–Cu 117°). That count leaves out Rb.", "The relaxed crystal is itself among the listed phases, one from the Materials Project, and the Materials Project or the COD lists a sample in its space group.", "No moments survive from a start with parallel spins.", "The band gap is indirect, from Γ to the zone-boundary point k = (0, 1, 0). The least direct gap lies at the zone-boundary point k = (0, 1, 0). Here k is in the reciprocal axes of the conventional cell."]}, "run_times": {"relaxation_and_ground_state": ["Our DFT code, r²SCAN single point, 2 runs (16 atoms): 26 s (24 k-points, spin-polarised) and 42 s (96 k-points) on 4 vCPUs (Intel Xeon).", "Our DFT code, r²SCAN relaxation (16 atoms, 24 k-points, 5 steps): 7 s on 16 vCPUs (AMD EPYC).", "Our DFT code, r²SCAN single point with band energies (16 atoms, 24 k-points, bands at 60 k-points): 9 s on 16 vCPUs (AMD EPYC).", "Our DFT code, r²SCAN single point with band energies (16 atoms, 24 k-points, bands at 10 k-points): 14 s on 4 vCPUs (AMD EPYC).", "Together these used 9.7 vCPU-minutes."]}}